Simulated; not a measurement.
{"formula": "Fe3O4", "space_group": "Fd-3m", "property": "relaxed structure and ground state", "method": {"name": "r²SCAN0", "program": "dft", "in_general": "The crystal is relaxed with density functional theory in a plane-wave PAW code, using r²SCAN0, a hybrid of r²SCAN with a quarter of exact exchange, with spin. DFT starts from a learned potential's guess (PET-MAD or PET-OMat) where that lies near the starting structure, and from the starting structure too where the guess goes far. A few collinear magnetic orders are tried wherever a moment survives, and the relaxation keeps the starting symmetry unless such an order lowers it. All this is at 0 K, for perfectly ordered crystals, without zero-point energy, spin–orbit coupling, a Hubbard U or long-range dispersion forces. Here r²SCAN relaxes each crystal first and searches its magnetic orders. r²SCAN0 then relaxes it again on a coarser k-mesh, and its energy is corrected to the usual mesh by the change that r²SCAN shows between the two. In HSE06, where we tested it, that leaves an error of about 2 meV per atom in an insulator, and up to 20 in a metal. Where both functionals give a crystal no moments and a gap of over 0.15 eV, and r²SCAN shows that the coarser mesh displaces its structure, that is corrected in the same way."}, "caution": "Some of these results are doubtful; see the notes after them.", "structure": {"origin_choice": 2, "cell": {"a": 8.387}, "sites": [["Fe", "8a", 0.125, 0.125, 0.125], ["Fe", "16d", 0.5, 0.5, 0.5], ["O", "32e", 0.2546, 0.2546, 0.2546]], "relaxed_in": "r²SCAN0", "starting_structure": "a measured one from the Crystallography Open Database", "before_relaxation": {"space_group": "Fd-3m", "origin_choice": 2, "cell": {"a": 8.395}, "sites": [["Fe", "8a", 0.125, 0.125, 0.125], ["Fe", "16d", 0.5, 0.5, 0.5], ["O", "32e", 0.2546, 0.2546, 0.2546]]}}, "values": {"volume_Å3_per_atom": 10.53, "density_g_per_cm3": 5.21, "formation_energy_eV_per_atom": -2.011, "band_gap_eV": 2.03, "least_direct_gap_eV": 2.17, "magnetic_order": "ferrimagnetic", "net_spin_moment_μB_per_formula_unit": 4.0, "largest_atomic_spin_moment_μB": 4.07}, "measured": ["Measured at 293 K: a = 8.395 Å (Gatta et al., Physics and Chemistry of Minerals, 2007; COD 9010939). The relaxed volume is 0.3% smaller. In the measured cell, the relaxed fractional coordinates put every atom within 0.01 Å of its measured place."], "notes_on_the_results": {"notes": ["Relaxed Fe₃O₄: space group Fd-3m, 14 atoms in the primitive cell, 10.53 Å³ per atom, 5.21 g/cm³", "Neighbours: Fe1 has 4 O at 1.88 Å [FeO₄ tetrahedron]. Fe2 has 6 O at 2.06 Å [FeO₆ octahedron]. O has 4 Fe (1 at 1.88 and 3 at 2.06 Å). The shortest Fe–Fe distance is 2.97 Å.", "Formation energy: −2.011 eV per atom, from ferromagnetic bcc Fe (space group Im-3m) and O₂ molecules.", "Magnetism: ferrimagnetic, with a net moment of 4.00 μB per formula unit (μ₀M = 0.632 T). Spins are parallel out to 2.97 Å, and opposed in all of the Fe1–Fe2 pairs at 3.48 Å and in none of the Fe1–Fe1 pairs at 3.63 Å. The moments within atomic spheres, whose radii are about 0.4 of each atom's shortest bond and so grow with it, are Fe1 −3.86; Fe2 4.07 and 3.48; O 0.09 and 0.02 μB. r²SCAN searched the magnetic orders from 11 collinear starts. r²SCAN0 ran two states with opposed spins, and at least the lowest was then relaxed in it, as were parallel spins. In r²SCAN0 it lies 153 meV per Fe below them. In r²SCAN itself, the best order with opposed spins lies 241 meV per Fe below parallel spins.", "The d or f electrons can settle in several states. Started from orbitals that a U had ordered, they end 63 meV per atom lower than from the usual start, before r²SCAN0 moves any atom, and that state is given. The U itself isn't in the result.", "This state strains the crystal by up to 1.0% and shifts atoms by up to 0.08 Å, which is averaged out in the structure above. Before that averaging, half of Fe2 has 6 O (2 at 2.01 and 4 at 2.03 Å) and half has 6 O (4 at 2.08 and 2 at 2.13 Å); Fe1 has 4 O (2 at 1.87 and 2 at 1.90 Å).", "r²SCAN0 began from r²SCAN's result, and ran on a coarser k-mesh. r²SCAN makes this crystal a metal, unlike r²SCAN0, so it can't correct the energy for that mesh, which may leave it off by a few meV per atom.", "r²SCAN had relaxed the crystal to 10.41 Å³ per atom.", "Band gap (r²SCAN0): 2.03 eV, indirect, from a point near k = (0.8, 0, 0) to Γ. Both edges belong to the minority spin. The least direct gap within one spin is 2.17 eV, at a point near k = (0.8, 0, 0). Here k is in the reciprocal axes of the conventional cell. On this structure r²SCAN has no gap."]}, "run_times": {"this_calculation": ["r²SCAN single point, 17 runs: from 4 s (14 atoms, 5×5×5 k-mesh, light settings) to 60 s (14 atoms, 5×5×5 k-mesh, spin-polarised) on 4 vCPUs, summing to 9.5 min.", "r²SCAN single point, 4 runs (spin-polarised): from 26 s (14 atoms, 576 k-points) to 53 s (28 atoms, 64 k-points, light settings) on 16 vCPUs (AMD EPYC), summing to 2.4 min.", "r²SCAN relaxation, 2 runs (14 atoms, 7×7×7 k-mesh, spin-polarised, 5 steps): 21 to 41 s each on 16 vCPUs.", "r²SCAN+U single point, 16 runs (14 atoms): from 15 s (4×4×4 k-mesh, spin-polarised) to 4.3 min (5×5×5 k-mesh, spin-polarised, light settings) on 4 vCPUs, summing to 15 min.", "r²SCAN+U single point, 4 runs (spin-polarised): from 17 s (14 atoms, 7×7×7 k-mesh) to 53 s (28 atoms, 64 k-points, light settings) on 16 vCPUs, summing to 1.9 min.", "r²SCAN+U search for the lowest filling of the orbitals, 2 runs (14 atoms, 16 k-points, spin-polarised, light settings): 25 s to 3.9 min each on 4 vCPUs.", "r²SCAN0 single point, 7 runs (14 atoms, 5×5×5 k-mesh, spin-polarised): 1.9 to 21 min each on 16 vCPUs, summing to 56 min.", "PBEsol+U single point, 6 runs (14 atoms, 16 k-points, spin-polarised): 2 to 68 s each on 4 vCPUs, summing to 2.0 min.", "PBEsol+U search for the lowest filling of the orbitals, 3 runs (14 atoms, 16 k-points, spin-polarised, light settings): 64 s to 3.0 min each on 4 vCPUs (AMD EPYC), summing to 6.5 min.", "PBEsol+U single point, with its SCF unconverged (14 atoms, 16 k-points, spin-polarised): 14 s on 4 vCPUs (AMD EPYC).", "r²SCAN0 relaxation, 3 runs (14 atoms, 5×5×5 k-mesh, spin-polarised): from 15 min (7 steps) to 25 min (6 steps) on 16 vCPUs, summing to 57 min.", "r²SCAN single point with band energies, 2 runs (14 atoms, 576 k-points, spin-polarised): 25 s (bands at 15 k-points) and 46 s (bands at 244 k-points) on 16 vCPUs (AMD EPYC).", "r²SCAN0 single point with band energies (14 atoms, 5×5×5 k-mesh, bands at 8 k-points, spin-polarised): 19 min on 16 vCPUs (AMD EPYC).", "Together these used 39 vCPU-hours."]}}